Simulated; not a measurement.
{"defect": "N in place of O", "place": "4.5 Å into the amorphous Al₂O₃ from interface 2, the N face, (000-1), of Al₀.₂₅Ga₀.₇₅N under Al₂O₃", "stack": "Al₂O₃ on Al₀.₂₅Ga₀.₇₅N(0001)", "series": ["N on the O site of amorphous Al₂O₃ in a stack of Al₂O₃ on Al₀.₂₅Ga₀.₇₅N(0001), by its depth at interface 2, the N face, (000-1), of Al₀.₂₅Ga₀.₇₅N under Al₂O₃"], "model": "The clean cell has 285 atoms and is 11.5 × 11.5 Å in the plane. It repeats 13 Å of Al₀.₂₅Ga₀.₇₅N and 11 Å of amorphous Al₂O₃, with no vacuum. The cell is a periodic stack of 13 Å of Al₀.₂₅Ga₀.₇₅N(0001), at GaN's r²SCAN lattice in the plane, and 11 Å of amorphous Al₂O₃, of about 3.2 g/cm³. The alloy's Al atoms lie at random, while its band edges are those of an ordered crystal. The channel's two faces have 12 N–Al, 10 Ga–O, 4 Al–O, 3 N–H and 1 Ga–H bonds. The film has just enough oxygen to close every shell. The learned potentials NEP89 and PET-MAD melted the film and cooled it over about 110 ps, with restraints that kept the faces' chosen bonds, the layers and a small dipole, and hindered its crystallising. It was chosen from several such quenches for a clean gap and a weak field in the channel, in r²SCAN, as Al₂O₃ on GaN(0001), whose elements were then changed. r²SCAN made and undid 24 defects in it, to let it settle, and relaxed its atoms and its period. A real interface has many local structures, and this is only one model. The disorder of so small a cell leaves a built-in field of about 0.6 V/nm in the film, in HSE06, which shifts its levels with depth. The Al₂O₃ has partly ordered, following the crystal, with its O in five planes, so it is no true glass, though its band edges are taken as the glass's.", "method": "Plane-wave PAW DFT in our DFT code, with waves that fade out about a cutoff of 510 eV and end at 561, the one k-point (¼, ¼, ¼) and 0.01 eV of Gaussian smearing. The meta-GGA r²SCAN and the screened hybrid HSE06 each relaxed all the atoms, at a fixed lattice. The learned potential PET-MAD, which knows no charge, relaxed 48 starts near this site and proposed 10 forms. Rough neutral single points, and then the relaxed states' orbitals, suggested which charges could be stable with the Fermi level between about -0.7 and 4.8 eV on HSE06's scale below. No charge past ±4 was tried, nor past ±2 in a cell that differs from the clean one only by an O atom or an added H. This case is an exception, as its search went on to +5. r²SCAN relaxed the likeliest forms, and some that were built by rule, with the charge +5, +4, +3, +2, +1, 0 or −1. In each charge that it held, it also relaxed any new form among the lowest two that another learned potential found from those forms and 32 or more distortions. That search had two rounds, whose starts and forms are counted together, repeats included. The second had more and other distortions, and handed up to twice as many forms to r²SCAN. There were also starts with the guest bonded to nearby O atoms, as nitrite, sulfite or selenite, and with any H of its own as a proton beside it. In the end, in the model of the images, one Gaussian and its dipole were replaced, unless that gave a lower energy, by three Gaussian charges of either sign, at the defect's centre and 4 Å above and below it, which add up to its own and are fitted to the far atoms' potential. The forms were then ranked again. HSE06 relaxed the lowest of them and further starts, with the charge +5, +4, +3, +2, +1, 0 or −1. Each charge's lowest state was then solved again, in every functional, with a free spin and a search for lower electronic states. A charge counts only if it stays at the defect. Its periodic images are removed by this study's own solution of Komsa and Pasquarello's model, with a Gaussian charge and a fitted dipole between layers of calculated permittivity, lined up at the far atoms. As a check, HSE06 relaxed each state again in a cell of twice the area, without that search. A layer's band edges are calculated apart, in the same functional on a k-mesh, and lined up by the potential at its inner atoms. They are the bulk material's, and lack a thin layer's confinement, though a monolayer's are those of the lone sheet. A crystal's have r²SCAN's shift from spin–orbit coupling, which nothing else has, and a glass's lie in the tails of its bands. No energy has vibrations or temperature.", "known_errors": "Against 10 measured levels of dangling bonds at Si and SiC under SiO₂, HSE06 was 0.58 eV off on average (28% of the gap). That failed our check, as it did no better between like cases than predicting no change. On Si its +1/0 levels were on average 0.31 eV too low (28%), and its 0/−1 levels 0.13 eV too high (12%). On SiC those of a C adatom over a second-layer C, which may not be the measured centre, were 2.01 eV too high (62%). On the hollow site, which was tried afterwards, its +1/0 level was 0.43 eV too low (13%), and its 0/−1 level 0.92 eV too high (28%). Against 46 measured levels of main-group defects in bulk crystals, placed in the middle of such stacks' channels, HSE06 gave a value for 43, and was 0.13 eV off on average (7% of the gap). That missed our marks, but beat predicting no change between like cases. Against 24 measured levels of transition metals placed likewise, HSE06 was 0.18 eV off on average (13% of the gap). That passed our check. Against 9 measured levels in insulators, which are less surely assigned, HSE06 gave a value for 7, and was 0.54 eV off on average (8% of the insulator's calculated gap), mostly too low. That missed our marks, but beat predicting no change between like cases. Against 36 measured valence offsets at insulators, HSE06 was 0.73 eV off on average (36% of their size), mostly too low. That missed our marks, but beat predicting no change between like cases. HSE06's isotropic hyperfine couplings were a median of 22% from 9 measured ones. That missed our marks, but beat predicting no change between like cases. This stack's HSE06 barrier for holes from Al₀.₂₅Ga₀.₇₅N into amorphous Al₂O₃, at its (0001) face, is 0.77 eV (77%) under the median of 2 laboratories' measurements. This stack's HSE06 barrier for electrons from Al₀.₂₅Ga₀.₇₅N into amorphous Al₂O₃, at its (0001) face, is 0.64 eV (30%) under one laboratory's measurement. A 4×4 k-mesh moved r²SCAN's formation energies of seven defects by up to 0.03 eV (about 1%) in a stack on Si that is 12 Å wide, and a Si vacancy's by 0.18 eV (about 5%) in one of 11 Å. The search for forms had one round unless the method says two, and it can miss a lower one, above all in a glass. After one round, a harder search put some charge over 0.1 eV lower in r²SCAN in 18 of 70 random defects, by 0.55 eV on average (19% of those formation energies) and up to 1.3. After two, a third round did so in 8 of 50 others, by 0.47 eV on average (23% of those formation energies) and up to 1.0. A state with fewer than two unpaired electrons had our DFT code's light search for lower electronic states, and its standard one lowered none of 180 such states. In 139 defects, VASP's r²SCAN levels on the same structures differed by 0.02 eV on average (0.8% of the first layer's HSE06 gap).", "notes": ["In HSE06 these atoms have left their sites in the clean stack, by up to 2.4 Å: in charge +5 and +4, N286 and O227; in charge +3 and +2, O239. The energies and levels of such a charge include that rearrangement.", "The defect may have further levels in its own layer's wider gap, since a charge whose orbital lies in the bands of Al₀.₂₅Ga₀.₇₅N can't be kept on it here.", "A level within about 1 eV of an edge of amorphous Al₂O₃ may be that of a carrier which the glass traps by itself, beside the defect.", "In charge +5 it lies 4.6 Å into the amorphous Al₂O₃ from interface 1, the Ga face, (0001), of Al₀.₂₅Ga₀.₇₅N under Al₂O₃.", "In charge +4 it lies 5.0 Å into the amorphous Al₂O₃ from interface 1, the Ga face, (0001), of Al₀.₂₅Ga₀.₇₅N under Al₂O₃.", "At a level outside the gap of Al₀.₂₅Ga₀.₇₅N, one of the two charges would in time give its carrier to those bands. It stays at the defect here, since this thin cell's gap is wider or its own atoms hold it."], "conventions": "Edges, levels and orbitals count from each functional's own valence edge of Al₀.₂₅Ga₀.₇₅N, where that layer comes nearest to the defect. A formation energy has the Fermi level there, and exchanges atoms with N₂ molecules and O₂ molecules. Atoms keep their numbers in the clean stack. The near atoms' places count from the defect's centre, with z across the layers. Each is at its periodic image nearest that, so a bond may cross the cell's edge. An IAO charge is an atom's charge in our DFT code's intrinsic atomic orbitals. A distortion includes any shift of whole layers against each other, which so small a cell can exaggerate.", "the_site_in_the_clean_stack_in_HSE06": {"atoms": [{"atom": "O263", "bonds_angstrom": ["Al 1.792", "Al 1.834", "Al 2.134"], "bond_angles_degrees": [95.5, 126.1, 138.2], "iao_charge": -0.89}]}, "band_edges_eV": {"HSE06": {"Al₀.₂₅Ga₀.₇₅N": {"valence": 0.0, "conduction": 3.71}, "amorphous Al₂O₃": {"valence": -0.67, "conduction": 4.77}}, "HISS": {"Al₀.₂₅Ga₀.₇₅N": {"valence": 0.0, "conduction": 4.6}, "amorphous Al₂O₃": {"valence": -0.91, "conduction": 5.6}}, "TASK": {"Al₀.₂₅Ga₀.₇₅N": {"valence": 0.0, "conduction": 3.67}, "amorphous Al₂O₃": {"valence": -0.48, "conduction": 5.64}}, "r²SCAN": {"Al₀.₂₅Ga₀.₇₅N": {"valence": 0.0, "conduction": 2.89}, "amorphous Al₂O₃": {"valence": -0.42, "conduction": 3.96}}, "G₀W₀ from HSE06, in the bulk crystal, on HSE06's scale, with no like correction to the defect's levels": {"known_error": "G₀W₀'s edges aren't shown to be better than the hybrids'. It has no vertex terms or vibrations, its gap of Si is 1.41 eV, or 26% over the 1.12 measured at room temperature, and a start from r²SCAN made seven crystals' gaps 6 to 15% narrower.", "Al₀.₂₅Ga₀.₇₅N": {"valence": -0.83, "conduction": 3.65}}}, "lowest held charges as the Fermi level rises through the gap of Al₀.₂₅Ga₀.₇₅N": {"HSE06": ["+3", "+2", "+1", "0", "−1"], "HISS": ["+3", "+1", "0", "−1"], "TASK": ["+1", "0", "−1"], "r²SCAN": ["+1", "0", "−1"]}, "charge_transition_levels": [{"charges": "+5/+4", "eV": {"HSE06": -0.86, "HISS": -0.79, "TASK": -1.51}, "against Al₀.₂₅Ga₀.₇₅N": {"under the valence edge": ["HSE06", "HISS", "TASK"]}, "in_HSE06": {"both_charges_can_be_the_lowest": true, "mass_weighted_distortion_angstrom_root_u": 3.7, "note": "The two charges differ in their bonds, so the distortion and any relaxation energy include that rebonding, which may have a barrier.", "from the edges of Al₀.₂₅Ga₀.₇₅N, eV": {"over_valence": -0.86, "under_conduction": 4.57}, "from the edges of amorphous Al₂O₃, eV": {"over_valence": -0.19, "under_conduction": 5.63}, "at the fixed atoms of charge +5": {"vertical_level_eV": 1.49, "relaxation_energy_eV": 2.34}, "eV in a cell of twice the area": -0.88}}, {"charges": "+4/+3", "eV": {"HSE06": -0.11, "HISS": -0.09, "TASK": -0.35}, "against Al₀.₂₅Ga₀.₇₅N": {"under the valence edge": ["HSE06", "HISS", "TASK"]}, "in_HSE06": {"both_charges_can_be_the_lowest": true, "mass_weighted_distortion_angstrom_root_u": 14.5, "note": "The two charges differ in their bonds, so the distortion and any relaxation energy include that rebonding, which may have a barrier.", "from the edges of Al₀.₂₅Ga₀.₇₅N, eV": {"over_valence": -0.11, "under_conduction": 3.82}, "from the edges of amorphous Al₂O₃, eV": {"over_valence": 0.56, "under_conduction": 4.88}, "eV in a cell of twice the area": -0.15}}, {"charges": "+3/+2", "eV": {"HSE06": 0.15, "HISS": 0.65, "TASK": -0.44, "r²SCAN": -0.54}, "against Al₀.₂₅Ga₀.₇₅N": {"in the gap": ["HSE06", "HISS"], "under the valence edge": ["TASK", "r²SCAN"]}, "in_HSE06": {"both_charges_can_be_the_lowest": true, "mass_weighted_distortion_angstrom_root_u": 7.5, "note": "The two charges differ in their bonds, so the distortion and any relaxation energy include that rebonding, which may have a barrier.", "from the edges of Al₀.₂₅Ga₀.₇₅N, eV": {"over_valence": 0.15, "under_conduction": 3.56}, "from the edges of amorphous Al₂O₃, eV": {"over_valence": 0.82, "under_conduction": 4.62}, "at the fixed atoms of charge +3": {"vertical_level_eV": 2.57, "relaxation_energy_eV": 2.42}, "eV in a cell of twice the area": 0.18}}, {"charges": "+2/+1", "eV": {"HSE06": 0.22, "HISS": 0.5, "TASK": -1.04, "r²SCAN": -0.57}, "against Al₀.₂₅Ga₀.₇₅N": {"in the gap": ["HSE06", "HISS"], "under the valence edge": ["TASK", "r²SCAN"]}, "in_HSE06": {"both_charges_can_be_the_lowest": true, "mass_weighted_distortion_angstrom_root_u": 9.0, "note": "The two charges differ in their bonds, so the distortion and any relaxation energy include that rebonding, which may have a barrier.", "from the edges of Al₀.₂₅Ga₀.₇₅N, eV": {"over_valence": 0.22, "under_conduction": 3.49}, "from the edges of amorphous Al₂O₃, eV": {"over_valence": 0.89, "under_conduction": 4.55}, "at the fixed atoms of charge +2": {"vertical_level_eV": 3.65, "relaxation_energy_eV": 3.43}, "eV in a cell of twice the area": 0.21}}, {"charges": "+1/0", "eV": {"HSE06": 1.17, "HISS": 1.74, "TASK": 0.81, "r²SCAN": 0.54}, "against Al₀.₂₅Ga₀.₇₅N": {"in the gap": ["HSE06", "HISS", "TASK", "r²SCAN"]}, "in_HSE06": {"both_charges_can_be_the_lowest": true, "mass_weighted_distortion_angstrom_root_u": 4.4, "note": "The two charges differ in their bonds, so the distortion and any relaxation energy include that rebonding, which may have a barrier.", "from the edges of Al₀.₂₅Ga₀.₇₅N, eV": {"over_valence": 1.17, "under_conduction": 2.54}, "from the edges of amorphous Al₂O₃, eV": {"over_valence": 1.84, "under_conduction": 3.6}, "at the fixed atoms of charge +1": {"vertical_level_eV": 2.67, "relaxation_energy_eV": 1.5}, "eV in a cell of twice the area": 1.18}}, {"charges": "0/−1", "eV": {"HSE06": 1.91, "HISS": 2.44, "TASK": 1.35, "r²SCAN": 1.39}, "against Al₀.₂₅Ga₀.₇₅N": {"in the gap": ["HSE06", "HISS", "TASK", "r²SCAN"]}, "in_HSE06": {"both_charges_can_be_the_lowest": true, "mass_weighted_distortion_angstrom_root_u": 4.0, "note": "The two charges differ in their bonds, so the distortion and any relaxation energy include that rebonding, which may have a barrier.", "from the edges of Al₀.₂₅Ga₀.₇₅N, eV": {"over_valence": 1.91, "under_conduction": 1.8}, "from the edges of amorphous Al₂O₃, eV": {"over_valence": 2.58, "under_conduction": 2.86}, "at the fixed atoms of charge 0": {"vertical_level_eV": 3.96, "relaxation_energy_eV": 2.05}, "at the fixed atoms of charge −1": {"vertical_level_eV": -0.01, "relaxation_energy_eV": 1.92}, "eV in a cell of twice the area": 1.89}}], "U = E(q+1) + E(q−1) − 2E(q), in eV, by q": {"+4": {"HSE06": 0.75, "HISS": 0.69, "TASK": 1.16}, "+3": {"HSE06": 0.26, "HISS": 0.74, "TASK": -0.09}, "+2": {"HSE06": 0.07, "HISS": -0.15, "TASK": -0.6, "r²SCAN": -0.03}, "+1": {"HSE06": 0.95, "HISS": 1.24, "TASK": 1.85, "r²SCAN": 1.12}, "0": {"HSE06": 0.74, "HISS": 0.7, "TASK": 0.54, "r²SCAN": 0.84}}, "charge_states": [{"charge": "+5", "formation_energy_eV": {"HSE06": 4.51, "HISS": 3.2, "r²SCAN": 7.54}, "in_HSE06": {"net_spin_moment_mu_B": 0, "atoms": [{"atom": "N286", "bonds_angstrom": {"O227": 1.093}, "iao_charge": 0.38}, {"atom": "Al182", "bonds_angstrom": {"O268": 1.721, "O258": 1.782, "O239": 1.789, "O277": 1.809}, "bond_angles_degrees": [85.5, 91.9, 106.8, 107.4, 134.1, 134.4], "iao_charge": 1.38, "iao_charge_in_the_clean_stack": 1.32}, {"atom": "O227", "bonds_angstrom": {"N286": 1.093}, "iao_charge": 0.14, "iao_charge_in_the_clean_stack": -0.92}, {"atom": "Al186", "bonds_angstrom": {"H159": 1.743, "O176": 1.768, "O225": 1.809, "O272": 1.836, "O151": 1.976}, "iao_charge": 1.26, "iao_charge_in_the_clean_stack": 1.38}, {"atom": "Al188", "bonds_angstrom": {"O254": 1.831, "O243": 1.84, "O249": 1.842, "N2": 1.857}, "bond_angles_degrees": [99.3, 102.5, 108.7, 111.7, 113.8, 120.7], "iao_charge": 1.27, "iao_charge_in_the_clean_stack": 1.25}, {"atom": "O221", "bonds_angstrom": {"Al248": 1.794, "Al173": 1.815, "Al194": 1.991}, "bond_angles_degrees": [103.9, 126.6, 129.5], "iao_charge": -0.86, "iao_charge_in_the_clean_stack": -0.86}, {"atom": "Al192", "bonds_angstrom": {"O277": 1.747, "O260": 1.774, "O190": 1.781, "O172": 1.787}, "bond_angles_degrees": [94.4, 101.6, 102.0, 106.3, 121.4, 126.9], "iao_charge": 1.35, "iao_charge_in_the_clean_stack": 1.31}, {"atom": "O239", "bonds_angstrom": {"Al182": 1.789, "Al252": 1.825, "Al209": 1.956}, "bond_angles_degrees": [96.6, 118.5, 140.1], "iao_charge": -0.87, "iao_charge_in_the_clean_stack": -0.88}], "new_bonds_angstrom": {"O151–Al186": 1.98, "H159–Al186": 1.74, "Al173–O243": 2.08, "O212–Al252": 1.85, "O227–N286": 1.09}, "broken_bonds_angstrom": {"Al182–O227": 3.2, "Al186–O227": 3.05, "Al188–O221": 2.48, "Al192–O239": 2.78, "O197–Al275": 2.96, "O212–Al231": 2.86, "Al226–O260": 2.81, "O227–Al252": 3.22}, "largest_move_of_a_host_atom_angstrom": {"within 5 Å": 1.7, "beyond": 0.43}, "localised_orbitals": [{"eV": 0.73, "spin": "both", "filling": 0.0, "share_on_the_near_atoms": 0.97, "largest_shares": {"N286": 0.48, "O227": 0.29, "O225": 0.1}}, {"eV": 0.89, "spin": "both", "filling": 0.0, "share_on_the_near_atoms": 0.97, "largest_shares": {"N286": 0.47, "O227": 0.27, "O197": 0.13}}], "included_correction_for_periodic_images_eV": 3.34, "near_atoms_angstrom": {"O277": [-1.89, 0.6, 1.13], "Al248": [0.47, -1.84, 1.31], "N286": [-1.09, -1.38, -1.6], "O172": [0.93, 2.02, 1.02], "O239": [-1.54, 1.48, -1.27], "O221": [2.02, -0.96, 1.14], "Al192": [-0.82, 1.96, 1.37], "O193": [-1.23, -2.0, 1.05], "Al252": [-0.39, 0.7, -2.45], "Al173": [2.33, 0.83, 1.06], "O201": [2.6, 0.79, -0.78], "O227": [-2.05, -1.82, -1.33], "Al182": [-2.95, 1.06, -0.25], "Al244": [-2.7, -1.07, 1.38], "O281": [0.91, -3.22, 0.34], "O254": [0.44, -1.89, 3.07], "O225": [-1.34, -0.43, -3.4], "O190": [-0.62, 2.13, 3.13], "O243": [2.15, 0.67, 3.12], "O258": [-3.83, -0.45, 0.09], "O260": [-1.89, 3.32, 0.99], "Al209": [-1.42, 3.29, -2.0], "Al188": [2.0, -1.1, 3.62], "Al194": [3.39, -2.4, 1.1], "O268": [-4.14, 2.28, -0.5], "O249": [3.21, -2.35, 2.99], "Al186": [-2.77, -1.18, -4.22], "O176": [-2.95, -2.7, -3.34], "O272": [-4.17, -0.12, -3.68], "O151": [-1.28, -2.07, -5.16], "N2": [2.01, -1.0, 5.47], "H159": [-3.61, -0.86, -5.71]}}, "change of HSE06's formation energy in a cell of twice the area, eV": 0.05}, {"charge": "+4", "formation_energy_eV": {"HSE06": 3.66, "HISS": 2.41}, "in_HSE06": {"net_spin_moment_mu_B": 1, "atoms": [{"atom": "N286", "bonds_angstrom": {"O227": 1.136, "Al252": 2.187}, "bond_angles_degrees": [109.8], "iao_charge": 0.16}, {"atom": "O227", "bonds_angstrom": {"N286": 1.136}, "iao_charge": 0.04, "iao_charge_in_the_clean_stack": -0.92}, {"atom": "Al182", "bonds_angstrom": {"O268": 1.725, "O239": 1.783, "O258": 1.785, "O277": 1.821}, "bond_angles_degrees": [85.1, 91.8, 105.5, 106.5, 134.3, 137.7], "iao_charge": 1.37, "iao_charge_in_the_clean_stack": 1.32}, {"atom": "Al186", "bonds_angstrom": {"O225": 1.763, "O176": 1.766, "H159": 1.813, "O272": 1.845, "O151": 2.01}, "iao_charge": 1.28, "iao_charge_in_the_clean_stack": 1.38}, {"atom": "Al188", "bonds_angstrom": {"O254": 1.82, "O249": 1.835, "O243": 1.845, "N2": 1.863}, "bond_angles_degrees": [99.4, 101.8, 108.1, 111.9, 114.9, 120.7], "iao_charge": 1.27, "iao_charge_in_the_clean_stack": 1.25}, {"atom": "O221", "bonds_angstrom": {"Al248": 1.803, "Al173": 1.81, "Al194": 1.991}, "bond_angles_degrees": [103.6, 126.3, 130.1], "iao_charge": -0.86, "iao_charge_in_the_clean_stack": -0.86}, {"atom": "Al192", "bonds_angstrom": {"O277": 1.748, "O260": 1.772, "O190": 1.787, "O172": 1.791}, "bond_angles_degrees": [93.6, 101.4, 102.3, 106.6, 121.6, 126.7], "iao_charge": 1.35, "iao_charge_in_the_clean_stack": 1.31}, {"atom": "O239", "bonds_angstrom": {"Al182": 1.783, "Al252": 1.87, "Al209": 1.904}, "bond_angles_degrees": [98.2, 121.0, 137.2], "iao_charge": -0.87, "iao_charge_in_the_clean_stack": -0.88}], "new_bonds_angstrom": {"O151–Al186": 2.01, "H159–Al186": 1.81, "Al173–O243": 2.13, "O212–Al252": 1.88, "O227–N286": 1.14, "Al252–N286": 2.19}, "broken_bonds_angstrom": {"Al182–O227": 2.87, "Al186–O227": 3.04, "Al188–O221": 2.46, "Al192–O239": 2.79, "O197–Al275": 2.87, "O212–Al231": 2.73, "Al226–O260": 2.78, "O227–Al252": 2.78}, "largest_move_of_a_host_atom_angstrom": {"within 5 Å": 1.37, "beyond": 0.75}, "hirshfeld_spins": {"N286": 0.47, "O227": 0.37}, "hyperfine_couplings_MHz": [{"atom": "O227", "isotope": "O-17", "isotropic": -28.1, "principal_values": [-172.8, 43.8, 44.7]}, {"atom": "N286", "isotope": "N-14", "isotropic": 12.8, "principal_values": [-18.6, -18.1, 74.9]}, {"atom": "Al252", "isotope": "Al-27", "isotropic": 36.7, "principal_values": [30.0, 30.4, 49.6]}, {"atom": "O225", "isotope": "O-17", "isotropic": -2.0, "principal_values": [-7.6, 0.7, 0.8]}], "localised_orbitals": [{"eV": 1.15, "spin": "up", "filling": 0.0, "share_on_the_near_atoms": 0.96, "largest_shares": {"N286": 0.51, "O227": 0.3}}, {"eV": 1.51, "spin": "down", "filling": 0.0, "share_on_the_near_atoms": 0.97, "largest_shares": {"N286": 0.48, "O227": 0.32}}, {"eV": 1.55, "spin": "down", "filling": 0.0, "share_on_the_near_atoms": 0.96, "largest_shares": {"N286": 0.49, "O227": 0.32}}], "included_correction_for_periodic_images_eV": 2.17, "near_atoms_angstrom": {"N286": [-0.76, -1.16, -1.22], "O277": [-1.89, 0.57, 1.11], "Al248": [0.43, -1.82, 1.31], "O172": [0.92, 2.02, 1.03], "O221": [2.0, -0.94, 1.15], "Al192": [-0.84, 1.94, 1.36], "O239": [-1.58, 1.49, -1.29], "Al252": [-0.39, 0.62, -2.44], "O227": [-1.86, -1.42, -1.24], "Al173": [2.32, 0.84, 1.03], "O193": [-1.28, -2.04, 1.18], "O201": [2.58, 0.8, -0.8], "Al182": [-2.98, 1.04, -0.28], "Al244": [-2.74, -1.08, 1.37], "O281": [0.88, -3.21, 0.35], "O254": [0.45, -1.87, 3.08], "O190": [-0.63, 2.11, 3.13], "O225": [-1.25, -0.35, -3.61], "O243": [2.18, 0.68, 3.14], "O258": [-3.89, -0.43, 0.14], "O260": [-1.91, 3.31, 1.0], "Al209": [-1.4, 3.25, -1.99], "Al194": [3.35, -2.4, 1.08], "Al188": [2.01, -1.09, 3.61], "O268": [-4.16, 2.28, -0.51], "O249": [3.2, -2.34, 2.99], "Al186": [-2.71, -1.17, -4.15], "O176": [-2.9, -2.69, -3.27], "O272": [-4.15, -0.13, -3.66], "O151": [-1.3, -2.16, -5.17], "N2": [2.01, -1.0, 5.47], "H159": [-3.63, -0.86, -5.69]}}, "change of HSE06's formation energy in a cell of twice the area, eV": 0.03}, {"charge": "+3", "formation_energy_eV": {"HSE06": 3.55, "HISS": 2.32, "r²SCAN": 5.62}, "in_HSE06": {"net_spin_moment_mu_B": 2, "atoms": [{"atom": "N286", "bonds_angstrom": {"O239": 1.227, "Al248": 1.926}, "bond_angles_degrees": [155.7], "iao_charge": -0.06}, {"atom": "O239", "bonds_angstrom": {"N286": 1.227, "Al252": 1.858}, "bond_angles_degrees": [107.9], "iao_charge": -0.24, "iao_charge_in_the_clean_stack": -0.88}, {"atom": "Al182", "bonds_angstrom": {"O268": 1.732, "O227": 1.745, "O258": 1.751, "O277": 1.808}, "bond_angles_degrees": [87.5, 102.7, 105.5, 111.6, 121.4, 122.1], "iao_charge": 1.36, "iao_charge_in_the_clean_stack": 1.32}, {"atom": "Al192", "bonds_angstrom": {"O277": 1.758, "O260": 1.764, "O190": 1.788, "O172": 1.833}, "bond_angles_degrees": [89.0, 98.0, 105.0, 108.6, 117.8, 134.7], "iao_charge": 1.34, "iao_charge_in_the_clean_stack": 1.31}, {"atom": "O197", "bonds_angstrom": {"Al178": 1.707, "Al230": 1.755}, "bond_angles_degrees": [163.1], "iao_charge": -0.91, "iao_charge_in_the_clean_stack": -0.89}, {"atom": "Al275", "bonds_angstrom": {"O165": 1.812, "O151": 1.854, "O176": 1.892, "O154": 1.908, "O267": 2.056}, "iao_charge": 1.32, "iao_charge_in_the_clean_stack": 1.29}, {"atom": "Al209", "bonds_angstrom": {"O217": 1.689, "O234": 1.75, "O233": 1.806, "O181": 1.81}, "bond_angles_degrees": [87.1, 91.9, 94.1, 111.3, 119.8, 143.9], "iao_charge": 1.36, "iao_charge_in_the_clean_stack": 1.32}, {"atom": "O212", "bonds_angstrom": {"Al213": 1.791, "Al252": 1.889, "Al230": 2.035}, "bond_angles_degrees": [89.9, 109.8, 112.3], "iao_charge": -0.88, "iao_charge_in_the_clean_stack": -0.87}], "new_bonds_angstrom": {"Al173–O243": 2.09, "O212–Al252": 1.89, "O239–N286": 1.23, "Al248–N286": 1.93}, "broken_bonds_angstrom": {"Al182–O239": 3.17, "Al192–O239": 2.55, "O197–Al275": 2.66, "Al209–O239": 3.5, "O212–Al231": 2.75, "Al220–O282": 2.41, "Al226–O260": 2.93}, "largest_move_of_a_host_atom_angstrom": {"within 5 Å": 1.95, "beyond": 0.32}, "hirshfeld_spins": {"N286": 1.17, "O239": 0.54}, "hyperfine_couplings_MHz": [{"atom": "O239", "isotope": "O-17", "isotropic": -26.1, "principal_values": [-56.9, -45.1, 23.6]}, {"atom": "N286", "isotope": "N-14", "isotropic": 28.5, "principal_values": [-9.1, 45.7, 49.0]}, {"atom": "Al252", "isotope": "Al-27", "isotropic": 16.4, "principal_values": [13.5, 13.7, 22.0]}, {"atom": "O221", "isotope": "O-17", "isotropic": -9.1, "principal_values": [-14.6, -6.7, -5.9]}], "localised_orbitals": [{"eV": -1.4, "spin": "up", "filling": 1.0, "share_on_the_near_atoms": 0.75, "largest_shares": {"N286": 0.38, "O239": 0.26}}, {"eV": 1.81, "spin": "down", "filling": 0.0, "share_on_the_near_atoms": 0.96, "largest_shares": {"N286": 0.55, "O239": 0.22}}, {"eV": 2.93, "spin": "down", "filling": 0.0, "share_on_the_near_atoms": 0.96, "largest_shares": {"N286": 0.56, "O239": 0.26}}], "included_correction_for_periodic_images_eV": 1.12, "near_atoms_angstrom": {"N286": [0.31, -0.41, -0.24], "O239": [0.03, 0.67, -0.73], "Al248": [0.46, -1.71, 1.18], "O277": [-1.99, 0.59, 1.02], "Al192": [-0.82, 1.86, 1.35], "O172": [1.01, 2.0, 1.19], "Al252": [-0.53, 0.38, -2.48], "O193": [-1.28, -2.03, 1.12], "Al173": [2.43, 0.81, 1.09], "O227": [-2.22, 0.01, -1.68], "O221": [2.23, -0.99, 1.35], "O201": [2.67, 0.8, -0.73], "Al182": [-3.12, 0.75, -0.38], "Al244": [-2.75, -1.12, 1.38], "O212": [1.14, -0.29, -3.07], "O281": [0.85, -3.19, 0.29], "O254": [0.46, -1.82, 3.0], "O181": [-0.71, 2.08, -2.86], "O190": [-0.64, 2.04, 3.12], "O260": [-1.8, 3.24, 0.84], "Al178": [0.23, -3.73, -1.35], "O225": [-1.21, -0.52, -3.82], "O197": [0.09, -2.93, -2.85], "O258": [-4.07, -0.53, 0.33], "Al209": [-1.44, 3.54, -2.09], "Al230": [0.17, -1.74, -4.14], "O268": [-4.06, 2.18, -0.64], "Al213": [1.96, 0.83, -4.19], "O217": [-0.48, 4.59, -1.18], "O176": [-2.85, -2.68, -3.13], "O233": [-3.0, 4.26, -1.51], "O234": [-1.7, 4.16, -3.71], "O151": [-1.08, -2.41, -5.32], "Al275": [-1.93, -3.76, -4.38], "O267": [-2.81, -5.21, -3.22], "O154": [-0.62, -4.94, -5.12], "O165": [-3.41, -3.91, -5.41]}}, "change of HSE06's formation energy in a cell of twice the area, eV": -0.01, "higher_forms_without_the_electronic_search": {"HSE06": [{"eV_higher": 0.24, "net_spin_moment_mu_B": 0, "new_bonds_angstrom": {"Al173–O243": 2.07, "O212–Al252": 1.93, "O239–N286": 1.23, "Al248–N286": 2.01, "Al252–N286": 2.03}, "broken_bonds_angstrom": {"Al182–O239": 3.01, "O197–Al275": 2.69, "Al209–O239": 3.43, "O212–Al230": 2.6, "Al220–O282": 2.41, "Al226–O260": 2.97}}], "r²SCAN": [{"eV_higher": 0.7, "net_spin_moment_mu_B": 0, "new_bonds_angstrom": {"Al173–O243": 2.13, "O212–Al252": 1.82, "O227–N286": 1.6, "O239–N286": 1.42, "Al248–N286": 2.26, "Al252–N286": 1.91}, "broken_bonds_angstrom": {"Al182–O239": 2.92, "Al188–O221": 2.45, "O197–Al275": 2.51, "Al209–O239": 3.17, "O212–Al230": 2.55, "Al226–O260": 2.91, "O227–Al252": 2.57}}]}}, {"charge": "+2", "formation_energy_eV": {"HSE06": 3.7, "HISS": 2.97, "r²SCAN": 5.08}, "in_HSE06": {"net_spin_moment_mu_B": 1, "atoms": [{"atom": "N286", "bonds_angstrom": {"O239": 1.378, "Al252": 1.913, "Al248": 1.954}, "bond_angles_degrees": [65.1, 130.0, 157.9], "iao_charge": -0.34}, {"atom": "Al182", "bonds_angstrom": {"O268": 1.718, "O227": 1.741, "O258": 1.746, "O277": 1.789}, "bond_angles_degrees": [87.8, 104.6, 104.7, 116.1, 116.2, 123.0], "iao_charge": 1.36, "iao_charge_in_the_clean_stack": 1.32}, {"atom": "O239", "bonds_angstrom": {"N286": 1.378, "Al252": 1.827, "Al192": 1.866}, "bond_angles_degrees": [71.8, 120.6, 148.2], "iao_charge": -0.44, "iao_charge_in_the_clean_stack": -0.88}, {"atom": "Al209", "bonds_angstrom": {"O217": 1.693, "O234": 1.755, "O233": 1.804, "O181": 1.822}, "bond_angles_degrees": [87.5, 92.2, 93.5, 107.7, 122.1, 142.7], "iao_charge": 1.36, "iao_charge_in_the_clean_stack": 1.32}, {"atom": "Al220", "bonds_angstrom": {"O242": 1.825, "O254": 1.839, "N5": 1.889, "O269": 1.91}, "bond_angles_degrees": [94.7, 95.3, 104.4, 108.5, 119.9, 132.0], "iao_charge": 1.28, "iao_charge_in_the_clean_stack": 1.26}, {"atom": "O282", "bonds_angstrom": {"Al240": 1.779, "Al273": 1.842, "Al195": 1.865}, "bond_angles_degrees": [96.9, 110.6, 126.6], "iao_charge": -0.89, "iao_charge_in_the_clean_stack": -0.88}, {"atom": "Al226", "bonds_angstrom": {"O190": 1.778, "O285": 1.786, "O264": 1.816, "N13": 1.841}, "bond_angles_degrees": [103.3, 108.3, 108.8, 109.7, 111.9, 114.9], "iao_charge": 1.28, "iao_charge_in_the_clean_stack": 1.27}, {"atom": "O260", "bonds_angstrom": {"Al192": 1.792, "Al195": 1.881, "Al203": 1.891}, "bond_angles_degrees": [93.0, 124.0, 140.5], "iao_charge": -0.88, "iao_charge_in_the_clean_stack": -0.87}], "new_bonds_angstrom": {"O172–Al223": 2.12, "Al173–O243": 2.17, "O239–N286": 1.38, "Al248–N286": 1.95, "Al252–N286": 1.91}, "broken_bonds_angstrom": {"Al182–O239": 3.05, "Al209–O239": 3.24, "Al220–O282": 2.37, "Al226–O260": 2.92}, "largest_move_of_a_host_atom_angstrom": {"within 5 Å": 1.51, "beyond": 0.29}, "hirshfeld_spins": {"N286": 0.66, "O239": 0.21}, "hyperfine_couplings_MHz": [{"atom": "N286", "isotope": "N-14", "isotropic": 35.4, "principal_values": [-5.7, -3.6, 115.4]}, {"atom": "O239", "isotope": "O-17", "isotropic": -28.9, "principal_values": [-107.1, 8.7, 11.6]}, {"atom": "Al248", "isotope": "Al-27", "isotropic": -27.3, "principal_values": [-28.5, -27.6, -25.8]}, {"atom": "Al252", "isotope": "Al-27", "isotropic": -19.4, "principal_values": [-21.7, -19.7, -16.7]}], "localised_orbitals": [{"eV": -1.05, "spin": "up", "filling": 1.0, "share_on_the_near_atoms": 0.75, "largest_shares": {"N286": 0.38, "O239": 0.23}}, {"eV": 2.94, "spin": "down", "filling": 0.0, "share_on_the_near_atoms": 0.97, "largest_shares": {"N286": 0.63, "O239": 0.2}}], "included_correction_for_periodic_images_eV": 0.52, "near_atoms_angstrom": {"N286": [0.06, -0.31, -0.38], "O239": [-0.28, 1.03, -0.33], "Al248": [0.36, -1.59, 1.06], "Al252": [-0.69, 0.4, -1.99], "Al192": [-0.86, 1.8, 1.27], "O277": [-2.24, 0.63, 1.18], "O193": [-1.37, -1.98, 1.1], "O221": [2.16, -0.94, 1.28], "O172": [1.09, 2.06, 1.37], "Al173": [2.43, 0.84, 1.03], "O201": [2.56, 0.83, -0.78], "O227": [-2.44, 0.07, -1.55], "O281": [0.77, -3.12, 0.24], "Al244": [-2.87, -1.11, 1.41], "Al182": [-3.32, 0.79, -0.24], "O254": [0.41, -1.76, 2.93], "O181": [-0.69, 2.03, -2.75], "O225": [-1.0, -0.57, -3.41], "O190": [-0.69, 2.01, 3.07], "O260": [-1.81, 3.25, 0.82], "Al240": [-1.9, -3.69, 0.81], "O258": [-4.27, -0.52, 0.43], "Al209": [-1.43, 3.53, -2.03], "O268": [-4.17, 2.23, -0.6], "O217": [-0.5, 4.69, -1.21], "Al220": [-0.25, -3.35, 3.59], "Al273": [1.15, -4.61, 1.37], "O282": [-0.67, -4.65, 1.66], "Al226": [-2.05, 2.95, 3.71], "Al203": [-3.56, 3.74, 0.3], "Al195": [-1.35, 5.0, 1.32], "O233": [-2.99, 4.25, -1.49], "O285": [-3.67, 2.29, 3.33], "O269": [-2.11, -3.74, 3.44], "O242": [1.24, -4.32, 3.18], "O234": [-1.66, 4.11, -3.68], "O264": [-1.93, 4.65, 3.09], "N5": [-0.25, -3.26, 5.48], "N13": [-2.0, 2.89, 5.55]}}, "change of HSE06's formation energy in a cell of twice the area, eV": 0.02}, {"charge": "+1", "formation_energy_eV": {"HSE06": 3.92, "HISS": 3.47, "r²SCAN": 4.51}, "in_HSE06": {"net_spin_moment_mu_B": 2, "atoms": [{"atom": "N286", "bonds_angstrom": {"Al252": 1.936, "Al248": 1.969}, "bond_angles_degrees": [158.4], "iao_charge": -0.31}], "new_bonds_angstrom": {"Al173–O243": 2.2, "Al248–N286": 1.97, "Al252–N286": 1.94}, "largest_move_of_a_host_atom_angstrom": {"within 5 Å": 0.42, "beyond": 0.17}, "hirshfeld_spins": {"N286": 1.6}, "hyperfine_couplings_MHz": [{"atom": "N286", "isotope": "N-14", "isotropic": 20.7, "principal_values": [-22.7, 41.2, 43.8]}, {"atom": "Al252", "isotope": "Al-27", "isotropic": -26.8, "principal_values": [-28.2, -27.7, -24.6]}, {"atom": "Al248", "isotope": "Al-27", "isotropic": -23.0, "principal_values": [-24.2, -23.4, -21.3]}, {"atom": "O201", "isotope": "O-17", "isotropic": -8.6, "principal_values": [-15.4, -5.3, -5.1]}], "localised_orbitals": [{"eV": 2.06, "spin": "down", "filling": 0.0, "share_on_the_near_atoms": 0.96, "largest_shares": {"N286": 0.75}}, {"eV": 2.65, "spin": "down", "filling": 0.0, "share_on_the_near_atoms": 0.97, "largest_shares": {"N286": 0.77}}], "included_correction_for_periodic_images_eV": 0.13, "near_atoms_angstrom": {"N286": [0.11, -0.39, -0.47], "Al248": [0.34, -1.65, 1.03], "Al252": [-0.8, 0.59, -1.87], "O277": [-2.02, 0.57, 1.22], "Al192": [-0.92, 1.96, 1.15], "O239": [-1.37, 1.97, -0.67], "O172": [0.95, 2.05, 1.06], "O221": [2.13, -0.94, 1.26], "Al173": [2.34, 0.84, 0.95], "O193": [-1.38, -2.03, 1.05], "O201": [2.55, 0.79, -0.84], "O227": [-2.46, -0.08, -1.52], "Al182": [-3.06, 0.94, -0.24], "O281": [0.82, -3.17, 0.22], "Al244": [-2.82, -1.07, 1.39], "O254": [0.39, -1.82, 2.89], "O225": [-0.89, -0.55, -3.3]}}, "change of HSE06's formation energy in a cell of twice the area, eV": 0.01, "higher_forms_without_the_electronic_search": {"r²SCAN": [{"eV_higher": 0.42, "net_spin_moment_mu_B": 0, "new_bonds_angstrom": {"Al173–O243": 2.2, "Al192–N286": 2.03, "Al248–N286": 1.91, "Al252–N286": 2.07, "O277–N286": 1.62}}, {"eV_higher": 0.8, "net_spin_moment_mu_B": 0, "new_bonds_angstrom": {"Al173–O243": 2.01, "O201–N286": 1.65, "Al248–N286": 1.98, "Al252–N286": 1.92}}, {"eV_higher": 1.69, "net_spin_moment_mu_B": 0, "new_bonds_angstrom": {"O172–Al223": 2.07, "Al173–N286": 2.07, "O239–N286": 1.57, "Al248–N286": 1.94, "Al252–N286": 1.98}, "broken_bonds_angstrom": {"Al182–O239": 2.86, "Al209–O239": 2.84, "Al226–O260": 2.77}}]}}, {"charge": "0", "formation_energy_eV": {"HSE06": 5.09, "HISS": 5.21, "r²SCAN": 5.05}, "in_HSE06": {"net_spin_moment_mu_B": 1, "atoms": [{"atom": "N286", "bonds_angstrom": {"Al248": 1.866, "Al252": 1.93, "Al192": 2.119}, "bond_angles_degrees": [93.4, 116.2, 140.4], "iao_charge": -0.74}], "new_bonds_angstrom": {"Al173–O243": 2.26, "Al192–N286": 2.12, "Al248–N286": 1.87, "Al252–N286": 1.93}, "largest_move_of_a_host_atom_angstrom": {"within 5 Å": 0.38, "beyond": 0.14}, "hirshfeld_spins": {"N286": 0.76}, "hyperfine_couplings_MHz": [{"atom": "N286", "isotope": "N-14", "isotropic": 27.3, "principal_values": [-13.3, -12.1, 107.2]}, {"atom": "Al248", "isotope": "Al-27", "isotropic": -37.2, "principal_values": [-38.8, -38.5, -34.3]}, {"atom": "Al252", "isotope": "Al-27", "isotropic": -33.9, "principal_values": [-36.2, -34.9, -30.7]}, {"atom": "O201", "isotope": "O-17", "isotropic": -16.6, "principal_values": [-27.1, -11.4, -11.4]}], "localised_orbitals": [{"eV": -0.79, "spin": "up", "filling": 1.0, "share_on_the_near_atoms": 0.48, "largest_shares": {"N286": 0.3, "O217": 0.07, "O193": 0.05}}, {"eV": -0.28, "spin": "down", "filling": 1.0, "share_on_the_near_atoms": 0.68, "largest_shares": {"N286": 0.4, "O277": 0.09}}, {"eV": 3.45, "spin": "down", "filling": 0.0, "share_on_the_near_atoms": 0.96, "largest_shares": {"N286": 0.7}}], "included_correction_for_periodic_images_eV": 0.0, "near_atoms_angstrom": {"N286": [0.0, 0.0, 0.0], "Al248": [0.3, -1.54, 1.01], "Al252": [-0.77, 0.55, -1.68], "Al192": [-0.79, 1.67, 1.04], "O239": [-1.5, 2.01, -0.65], "O172": [1.05, 2.16, 1.09], "Al173": [2.33, 0.86, 0.91], "O277": [-2.22, 0.62, 1.3], "O193": [-1.42, -2.02, 1.09], "O221": [2.19, -0.92, 1.28], "O201": [2.55, 0.81, -0.88], "O227": [-2.47, -0.12, -1.43], "O281": [0.8, -3.09, 0.22], "Al182": [-3.15, 0.95, -0.21], "O225": [-0.86, -0.59, -3.15], "Al244": [-2.88, -1.07, 1.39], "O254": [0.4, -1.8, 2.89]}}, "change of HSE06's formation energy in a cell of twice the area, eV": 0.01, "higher_forms_without_the_electronic_search": {"HSE06": [{"eV_higher": 0.04, "net_spin_moment_mu_B": 1, "new_bonds_angstrom": {"Al173–N286": 2.14, "Al248–N286": 1.88, "Al252–N286": 1.91}}], "r²SCAN": [{"eV_higher": 0.05, "net_spin_moment_mu_B": 1, "new_bonds_angstrom": {"Al173–N286": 2.15, "Al248–N286": 1.87, "Al252–N286": 1.91}}]}}, {"charge": "−1", "formation_energy_eV": {"HSE06": 7.01, "HISS": 7.65, "r²SCAN": 6.44}, "in_HSE06": {"net_spin_moment_mu_B": 0, "atoms": [{"atom": "N286", "bonds_angstrom": {"Al248": 1.828, "Al252": 1.912, "Al173": 1.963, "Al192": 2.0}, "bond_angles_degrees": [91.9, 92.7, 98.2, 114.4, 124.9, 128.8], "iao_charge": -1.12}, {"atom": "Al192", "bonds_angstrom": {"O277": 1.798, "O172": 1.87, "O239": 1.873, "O190": 1.976, "N286": 2.0}, "iao_charge": 1.26, "iao_charge_in_the_clean_stack": 1.31}, {"atom": "O260", "bonds_angstrom": {"Al203": 1.837, "Al195": 1.86, "Al226": 1.994}, "bond_angles_degrees": [97.4, 99.3, 125.4], "iao_charge": -0.87, "iao_charge_in_the_clean_stack": -0.87}], "new_bonds_angstrom": {"Al173–N286": 1.96, "Al192–N286": 2.0, "Al248–N286": 1.83, "Al252–N286": 1.91}, "broken_bonds_angstrom": {"Al192–O260": 2.32}, "largest_move_of_a_host_atom_angstrom": {"within 5 Å": 0.42, "beyond": 0.08}, "localised_orbitals": [{"eV": 0.04, "spin": "both", "filling": 1.0, "share_on_the_near_atoms": 0.69, "largest_shares": {"N286": 0.39, "O172": 0.09}}, {"eV": 0.54, "spin": "both", "filling": 1.0, "share_on_the_near_atoms": 0.94, "largest_shares": {"N286": 0.57, "O277": 0.09}}], "included_correction_for_periodic_images_eV": 0.13, "near_atoms_angstrom": {"N286": [0.22, 0.09, 0.09], "Al252": [-0.67, 0.51, -1.55], "Al248": [0.27, -1.5, 0.99], "Al192": [-0.74, 1.55, 1.06], "Al173": [1.98, 0.76, 0.62], "O239": [-1.49, 2.01, -0.59], "O172": [1.0, 2.25, 1.11], "O277": [-2.25, 0.63, 1.35], "O193": [-1.43, -2.02, 1.1], "O227": [-2.41, -0.14, -1.37], "O221": [2.29, -0.92, 1.35], "O201": [2.62, 0.83, -1.05], "O281": [0.79, -3.07, 0.2], "O225": [-0.77, -0.64, -3.06], "Al182": [-3.12, 0.96, -0.19], "Al244": [-2.88, -1.06, 1.39], "O254": [0.41, -1.8, 2.87], "O190": [-0.64, 1.95, 2.99], "O260": [-2.1, 3.4, 1.4], "Al226": [-2.08, 2.97, 3.35], "Al203": [-3.6, 3.78, 0.41], "Al195": [-1.38, 5.11, 1.53]}}, "change of HSE06's formation energy in a cell of twice the area, eV": -0.01}], "to_add_to_HSE06's_formation_energies_eV": {"with O from amorphous Al₂O₃ that is in equilibrium with the element Al": -5.0}, "charges_tried_and_not_held": {"r²SCAN": {"+4": "the charge or a change of bonds went elsewhere in the stack"}}, "agreement_of_the_functionals": {"formation_energies_of_one_sign": "7 of 7"}, "run_times": ["r²SCAN relaxation in our DFT code (285 atoms): 55 s on 16 vCPUs (AMD EPYC).", "search of the defect's forms with the learned potential PET-MAD, 2 runs (285 atoms): 169 to 256 s each on 16 vCPUs (Intel Xeon).", "r²SCAN single point with a search for lower states in our DFT code (285 atoms): 111 s on 16 vCPUs (AMD EPYC).", "r²SCAN rough single points on the proposed forms in our DFT code, 2 runs (285 atoms): 99 to 122 s each on 16 vCPUs (AMD EPYC, Intel Xeon).", "r²SCAN relaxation in our DFT code, 37 runs (285 atoms): 9 to 53 s each on one H100.", "relaxations with a learned potential, and not DFT, 6 runs (285 atoms): 8 to 17 s each on one shared H100.", "r²SCAN single point with a search for lower states in our DFT code, 7 runs (285 atoms): 12 to 33 s each on one H100.", "HSE06 relaxation in our DFT code (285 atoms): 322 s on 16 vCPUs (AMD EPYC).", "HSE06 single point with a search for lower states in our DFT code (285 atoms): 36 s on one H200.", "HSE06 relaxation in our DFT code, 19 runs (285 to 570 atoms): 16 to 118 s each on one H100.", "HSE06 single point with a search for lower states in our DFT code, 14 runs (285 atoms): 39 to 106 s each on one H100.", "HISS single point with a search for lower states in our DFT code, 7 runs (285 atoms): 55 to 117 s each on one H100.", "HISS single point with a search for lower states in our DFT code (285 atoms): 59 s on one H200.", "TASK single point with a search for lower states in our DFT code, 7 runs (285 atoms): 14 to 38 s each on one H100.", "TASK single point with a search for lower states in our DFT code (285 atoms): 141 s on 16 vCPUs (AMD EPYC).", "HSE06 relaxation in our DFT code (570 atoms): 31 s on one H200."]}